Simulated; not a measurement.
{"formula": "ZrInAl", "space_group": "I4_1/amd", "property": "electric field gradients and quadrupole couplings", "method": {"name": "r²SCAN", "program": "dft", "known_error": "In our tests on 74 crystals, 83 quadrupole couplings of various elements lay typically 10% from the measured ones, and within 25% four times in five, though small ones can be far off."}, "notes": ["The gradients are for atoms at rest. Vzz is the tensor's principal value of largest size. A coupling is the size of eQVzz/h, for the isotope's tabulated quadrupole moment Q (Stone, IAEA, INDC(NDS)-0833, 2021).", "Spin–orbit coupling is left out, which can move the gradients at and beside In. In our tests it moved some heavy elements' by next to nothing, and Bi's in Bi₂Se₃ by over half."], "caution": "Some of these results are doubtful; see the notes after them.", "values": {"sites": {"Zr": {"Vzz_1e21_V_per_m2": -3.09, "asymmetry": 0.76, "isotope": "91Zr", "quadrupole_coupling_size_MHz": 13.1, "highest_NQR_line_MHz": 3.62}, "In": {"Vzz_1e21_V_per_m2": 10.8, "asymmetry": 0.85, "isotope": "115In", "quadrupole_coupling_size_MHz": 202, "highest_NQR_line_MHz": 31.7}, "Al": {"Vzz_1e21_V_per_m2": 3.39, "asymmetry": 0.39, "Vzz_axis": "at right angles to c", "isotope": "27Al", "quadrupole_coupling_size_MHz": 12.0, "highest_NQR_line_MHz": 3.5}}}, "structure": {"origin_choice": 2, "cell": {"a": 4.279, "c": 26.111}, "sites": [["Zr", "8e", 0, 0.25, 0.3008], ["In", "8e", 0, 0.25, 0.7912], ["Al", "8e", 0, 0.25, 0.1249]], "relaxed_in": "r²SCAN", "starting_structure": "a calculated one, made by putting other elements into a structure from the Materials Project or the Crystallography Open Database and relaxing it with the learned potential PET-OMat"}, "ground_state": {"method": "r²SCAN", "program": "dft", "energy_above_hull_meV_per_atom": 37, "magnetic_order": "none"}, "notes_on_the_results": {"notes": ["By Löwdin's projections, Al's p orbital along the axis of Vzz holds 0.58 electrons, and the two across it 0.78 each on average. These counts move charge from anions to cations, so they compare only between sites with like neighbours, and to about 0.03 electron. In our tests such counts followed large changes of a gradient, but not always those of about 10%.", "At Zr and In, a coarser mesh of k-points may change the gradient by up to a quarter, or by 0.04 × 10²¹ V/m² where it is small.", "Where the asymmetry is near 1, Vzz's sign and axis say little."]}, "run_times": {"this_property": ["r²SCAN single point with electric field gradients (12 atoms, 1,125 k-points): 10 s on 16 vCPUs (AMD EPYC).", "r²SCAN single point with electric field gradients (12 atoms, 400 k-points): 17 s on 4 vCPUs (AMD EPYC).", "r²SCAN single point (12 atoms, 400 k-points): 25 s on 4 vCPUs (AMD EPYC).", "Together these used 5.5 vCPU-minutes."]}}